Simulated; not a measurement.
{"formula": "Ca3F7", "space_group": "C2/m", "property": "relaxed structure and formation energy", "method": {"name": "r²SCAN", "program": "dft", "known_error": "On oxides and halides in our tests, it missed measured formation enthalpies by 0.07 eV per atom and volumes by 1% on average. Its competing phases and elements may have used any of our builds. Put on one zero, their energies agreed within 0.13 meV per atom in nine of ten, but about one magnetic run in fifty ended in another state."}, "notes": ["The hull is built from a list of measured and predicted phases of these elements, in the same method. Most of those were relaxed by a learned potential and then loosely by DFT, which in a few left the potential's cell as it was.", "A label such as Ca1 counts that element's sites, in the structure's order.", "The formation energy is relative to fcc Ca and F₂ molecules.", "Our list of phases has no other structure of this formula, so none was compared.", "Where the moments lie on non-metals, the gap in r²SCAN can be far narrower than a hybrid functional's.", "r²SCAN can choose the wrong magnetic order, or give one to a crystal that really has none."], "caution": "Some of these results are doubtful; see the notes after them.", "values": {"formation_energy_eV_per_atom": -3.756, "energy_above_hull_meV_per_atom": 70, "cohesive_energy_eV_per_atom": 5.0, "band_gap_eV": 1.65, "gap_is_direct": false, "least_direct_gap_eV": 1.69, "density_g_per_cm3": 3.3, "volume_Å3_per_atom": 12.73, "magnetic_order": "ferromagnetic", "kind_of_order_is_decided_in_this_method": false, "net_moment_μB_per_formula_unit": 1.0, "dimensions_of_bonding": 3, "is_polar": false, "nearest_neighbours_Å": {"F–F": 2.13, "Ca–F": 2.32}, "neighbours": {"Ca1": "8 F (2 at 2.32, 4 at 2.36 and 2 at 2.37 Å) [CaF₈ cube]", "Ca2": "10 F (7 at 2.33 to 2.38 and 3 at 2.74 to 2.96 Å) [1 more F at 3.16 Å]", "F1": "2 F at 2.13 Å (180° apart) and 4 Ca at 2.74 Å", "F2": "4 Ca (1 at 2.32, 1 at 2.36 and 2 at 2.38 Å)", "F3": "1 F at 2.13 Å and 4 Ca (2 at 2.33, 1 at 2.37 and 1 at 2.96 Å)", "F4": "4 Ca (3 at 2.36 and 1 at 2.37 Å)"}, "shortest_distances_of_other_pairs_Å": {"Ca–Ca": 3.83}, "lowest_mixture_of_other_formulas": [{"formula": "CaF2", "space_group": "Fm-3m", "share_of_atoms": 0.9, "formation_energy_eV_per_atom": -4.245, "structure_is_from": "the Materials Project"}, {"formula": "F2", "space_group": "C2/c", "share_of_atoms": 0.1, "formation_energy_eV_per_atom": -0.048, "structure_is_from": "the Materials Project"}], "energy_above_that_mixture_meV_per_atom": 70}, "structure": {"cell": {"a": 6.686, "b": 3.834, "c": 9.963, "beta": 94.35}, "sites": [["Ca", "2a", 0, 0, 0], ["Ca", "4i", 0.3668, 0, 0.3184], ["F", "2c", 0, 0, 0.5], ["F", "4i", 0.0279, 0, 0.234], ["F", "4i", 0.2883, 0, 0.6073], ["F", "4i", 0.3423, 0, 0.081]], "relaxed_in": "r²SCAN", "before_relaxation": {"source": "a calculated one from the Alexandria database", "space_group": "C2/m", "cell": {"a": 6.845, "b": 3.816, "c": 10.563, "beta": 96.75}, "sites": [["Ca", "2a", 0, 0, 0], ["Ca", "4i", 0.3888, 0, 0.3044], ["F", "2c", 0, 0, 0.5], ["F", "4i", 0.0452, 0, 0.2261], ["F", "4i", 0.2669, 0, 0.6278], ["F", "4i", 0.3468, 0, 0.0781]]}}, "notes_on_the_results": {"notes": ["DFT reaches this structure both by itself and after a learned potential has taken the relaxation's first steps. No distortion of lower symmetry was looked for, except any that an order of spins or orbitals brings, so the crystal may be unstable against one.", "The lowest orders that were compared lie within 1 meV per magnetic atom of each other, so in this method the crystal would order only below about 10 K, if at all, unless other pairs of spins couple more strongly.", "Through its 8 F, Ca1 shares edges with 12 Ca. Through its 10 F, Ca2 shares faces with 3 Ca, edges with 9 Ca, and corners with 2 Ca.", "The magnetic order is undecided, since the lowest states are too close to rank with confidence.", "The band gap is indirect, from a point near k = (0.28, 0.53, 0) to a point near k = (0.35, 0, 0.1). Both edges of the gap belong to the minority spin. The least direct gap within one spin lies at a point near k = (0.33, 0.53, −0.06). Here k is in the reciprocal axes of the conventional cell."]}, "run_times": {"relaxation_and_ground_state": ["The learned potential PET-MAD, first guess at the structure, which DFT may not use (10 atoms): 10 s on 4 vCPUs (AMD EPYC).", "r²SCAN single point, 10 runs: from 6 s (10 atoms, 72 k-points, light settings) to 11 s (20 atoms, 36 k-points, spin-polarised, light settings) on 4 vCPUs (AMD EPYC), summing to 87 s.", "r²SCAN single point, 8 runs (spin-polarised): from 6 s (20 atoms, 36 k-points, light settings) to 41 s (40 atoms, 96 k-points) on 16 vCPUs (AMD EPYC), summing to 1.9 min.", "r²SCAN relaxation, 2 runs (10 atoms, spin-polarised): 8 s (50 k-points, 7 steps) and 16 s (144 k-points, 11 steps) on 16 vCPUs (AMD EPYC).", "r²SCAN relaxation (10 atoms, 50 k-points, spin-polarised, 2 steps): 11 s on 4 vCPUs (AMD EPYC).", "r²SCAN single point with band energies, 2 runs (10 atoms, 384 k-points, spin-polarised): 8 s (bands at 36 k-points) and 14 s (bands at 146 k-points) on 16 vCPUs (AMD EPYC).", "Together these used 50 vCPU-minutes."]}}